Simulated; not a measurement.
{"step": "Sc(Me-amd)Cp2* → Sc(CH3NC(CH3)NCH2)Cp2* + H*", "covered_by": "Al*, 31 in the cell, or 15.3 a nm²", "abbreviations": {"Me-amd": "N,N'-dimethylacetamidinate, C4H9N2", "Cp": "cyclopentadienyl, C5H5"}, "face": "Al₃Sc(111)", "about": "Part of a network of reactions for the thermal atomic layer deposition of Al3Sc on itself. The slab was cut from the crystal at rev-vdW-DF2's lattice (a = 4.094 Å), and is 7.3 Å thick, with its lowest 50% of atoms held and Al and Sc outermost. In rev-vdW-DF2 it had the lowest surface energy of 9 endings of 5 low-index faces that aren't polar, each in its smallest cell, at chemical potentials midway between those of the film's equilibria with its two neighbouring solids. In rev-vdW-DF2's tests of this slab with Cl, CO and an adatom, a finer k-mesh than the energies' moved an energy of adsorption by up to 0.03 eV (2.3%), a wider cell (where the site was the same) by 0.04 eV (2.8%), and more held layers by 0.11 eV (7.6%), where the percentages are of those energies' mean size.", "method": "Plane-wave PAW DFT in our DFT code. rev-vdW-DF2 made the structures and vibrations, from starts that learned potentials proposed, and r²SCAN+rVV10, optB88-vdW and RPBE are single points on those structures. optB88-vdW is close kin to rev-vdW-DF2, so their agreement shows little. RPBE has no dispersion, so it binds large fragments too weakly, to the slab and to each other. A star marks what is adsorbed. Energies are electronic, with no zero-point energy unless they say so. PET-MAD ran with D3 dispersion. The slab is Al84Sc28, with its lowest 56 atoms held, in a cell of 2.03 nm² by 32.5 Å, with a dipole correction. Its k-mesh is 2×2 shifted for structures and 2×2 shifted for energies, which are extrapolated from a Gaussian smearing of 0.2 eV. Each energy had a search for lower electronic states. rev-vdW-DF2's also tested for a magnet, and the other methods have spin only where it found one. In a bond or a structure the slab's atoms are marked (s) and the layer's (l), and z is from the slab's highest atom under the layer alone. Atoms count as bonded within 1.22 times the sum of their covalent radii plus 0.1 Å, and hollows of different stacking aren't told apart. Wavenumbers are with the slab held still, so by the reduced mass the stretch of a bond to one of its atoms is too low, by up to about half where that atom is much the lighter. The layer is held still too, so the stretch of a heavy atom's bond to one of its light atoms can be several times too low. The layer serves as the surface. Its atoms stay near their places in the lowest arrangement found in which all touch the slab, and none of the slab's moves by over about 1.8 Å. Each energy is taken against that layer alone. Whatever the equation names is added to the whole layer. Whether such a layer would form, or last at a process's temperature, isn't tested here. Each reactant and product is at its lowest found, in a cell of its own with the whole layer. But Sc(Me-amd)Cp2* was sought by landing the free molecule, so a lower form may lie behind a barrier. A path may pass through such a form, and the values still count from the given one.", "the_layer_alone_in_rev-vdW-DF2": {"copies_by_their_bonds": {"Al to 2 Al and 1 Sc": 12, "Al to 2 Al": 6, "Al to 1 Al": 6, "Al to 1 Al and 1 Sc": 6, "Al to 1 Sc": 1}, "contacts_of_bonding_length_between_copies": {"Al–Al": 93}}, "search": "The learned potential PET-MAD began 18 scans and 40 guesses with the bonds half made, and refined the lowest. DFT tried 3 of its lowest paths, and a lower one may exist. Moves between sites are taken to be faster than the step.", "known_errors": ["Against 15 barriers of small molecules on Ru, Rh, Ir and NiAl, derived from measurements (three are those of functionals that match molecular beams, one of them RPBE), the mean absolute error was 0.41 eV (46% of the mean size) in rev-vdW-DF2, 0.50 (55%) in r²SCAN+rVV10, 0.35 (39%) in optB88-vdW and 0.16 (18%) in RPBE. On average rev-vdW-DF2 put the 7 from the gas 0.56 eV (77%) too low, the 5 splittings on the surface 0.29 eV (31%) too low and the 3 recombinations 0.28 eV (22%) too high. In rev-vdW-DF2, 29 differences between them of over 0.2 eV (0.87 on average) were 58% off, and 86% had the right sign. So rev-vdW-DF2 missed our pass mark (0.2 eV and 25%, with differences under 50% off and 85% right in sign). RPBE met it. Trends between faces are barely tested. No measured case had a halogen, a precursor or a large ligand, or was on Mo or a silicide.", "In all 26 whole reactions that were checked against tabulated enthalpies (of metal halides, carbonyls and RuO₄), all four methods put the way from the gaseous precursor to the film too far uphill, by a mean 1.6 to 1.9 eV a molecule (47% to 57% of the mean size). Their spread doesn't show this error, and how it's shared among the steps is unknown.", "That check is of clean faces. Among spectators only two values were checked, water's binding among O on Ru and CO's barrier to burning among O on Rh (with 0.44 of a layer, against the measured 0.5), and the mean absolute error was 0.18 eV (20% of the mean size) in rev-vdW-DF2, 0.33 (37%) in r²SCAN+rVV10, 0.18 (21%) in optB88-vdW and 0.27 (30%) in RPBE. These are too few for a pass.", "A lower arrangement may exist. A fragment that is no step's reactant has seldom had such a start.", "Of 161 random states and tops on covered faces, a search twice as long from another seed found one lower by over 0.1 eV for 29 (18%), by 1.12 eV at most, and only a higher one for 25. It found one for 1 of the 2 that had none.", "In 14 random cases with no spin in the narrower cells, VASP's r²SCAN+rVV10 gave the saddles' heights over their two ends within 0.008 eV of this program's on average (1.0% of their mean size), and 0.04 eV at worst."], "outcome": "On the lowest proposed path DFT couldn't converge this step's saddle, so the barrier is only an estimate, which may be too high or too low. The top is no stationary point: DFT relaxed it with its reacting coordinates held where PET-MAD's path was highest, and with springs on any other bond within the adsorbate that was about to part. Its distances from the slab were held too, as a first relaxation slid away from that point or was otherwise unsound. ", "top_above_the_reactants_eV": {"clean": {"rev-vdW-DF2": 1.26, "r²SCAN+rVV10": 1.34, "optB88-vdW": 1.22, "RPBE": 1.27}}, "top_above_the_free_molecule_eV": {"clean": {"rev-vdW-DF2": 0.01, "r²SCAN+rVV10": 0.04, "optB88-vdW": -0.1, "RPBE": 1.41}}, "in_rev-vdW-DF2": {"apart": {"Sc(Me-amd)Cp2*": "C to 1 Al"}, "at_the_top": {"bonds_to_the_slab_Å": {"H14–Al(l)": [1.67], "C33–Al(l)": [2.13]}, "own_bonds_Å": {"Sc1–N6": 2.18, "C2–N6": 1.45, "Sc1–C7": 2.66, "N6–C7": 1.32, "C7–C8": 1.5, "Sc1–N12": 2.23, "C7–N12": 1.37, "N12–C13": 1.33, "Sc1–C17": 2.46, "Sc1–C19": 2.49, "C17–C19": 1.42, "Sc1–C21": 2.48, "C19–C21": 1.42, "Sc1–C23": 2.44, "C21–C23": 1.42, "Sc1–C25": 2.44, "C17–C25": 1.42, "C23–C25": 1.42, "Sc1–C27": 2.56, "Sc1–C29": 2.53, "C27–C29": 1.43, "Sc1–C31": 2.47, "C29–C31": 1.4, "Sc1–C33": 2.53, "C31–C33": 1.46, "Sc1–C35": 2.52, "C27–C35": 1.4, "C33–C35": 1.46}, "bader_charge_e": -0.56, "bader_charges_e": {"Sc1": 1.76, "C2": 0.36, "N6": -1.2, "C7": 0.94, "C8": 0.0, "N12": -1.26, "C13": 0.49, "C17": -0.17, "C19": -0.13, "C21": -0.13, "C23": -0.16, "C25": -0.14, "C27": -0.11, "C29": -0.12, "C31": -0.16, "C33": -0.5, "C35": -0.15}, "work_function_eV": {"the_layer_alone": 4.22, "with_it": 3.2}, "wavenumbers_cm-1": "280i 16 29 31 41 42 52 62 69 79 94 108 120 126 141 203 213 215 235 245 274 296 303 315 328 330 353 392 525 541 565 586 598 607 610 611 680 752 767 771 773 776 780 789 794 829 834 834 840 850 871 875 888 941 977 984 997 1004 1008 1048 1051 1052 1052 1075 1093 1098 1118 1123 1151 1230 1239 1249 1291 1296 1350 1355 1360 1361 1378 1391 1408 1415 1422 1427 1431 1443 1446 1447 1480 1518 2886 2924 2937 2970 3004 3009 3030 3054 3118 3121 3123 3125 3134 3135 3138 3145 3147 3154"}}, "notes": ["Sc(Me-amd)Cp2* is taken as it lands from the gas, with no full bond from its Sc to the slab. A form with one may be much lower, and may be the one in which it lands on another face.", "In RPBE the reactant lies above the free molecule at this structure, so barriers and rates from that state mean little there."], "doubts": ["Some of these results are doubtful; see the notes after them."], "notes_on_the_results": {"doubts": ["Sc(Me-amd)Cp2* moves distant atoms of the slab or the layer by up to 0.84 Å, so its energy may include a change of the face itself.", "The top moves distant atoms of the slab or the layer by up to 0.78 Å, so its energy may include a change of the face itself."]}, "run_times": ["a search for a fragment's layers with the learned potential PET-MAD (147 atoms): 6,110 s on 16 vCPUs (AMD EPYC).", "anneals by molecular dynamics, and relaxations with a learned potential, and not DFT, 2 runs (143 to 144 atoms): 109 to 143 s each on one shared H100.", "relaxations with a learned potential, and not DFT, 2 runs (143 to 144 atoms): 2 s each on one shared H100.", "rev-vdW-DF2 relaxation of a slab in our DFT code, 8 runs (143 to 144 atoms): 79 to 552 s each on 16 vCPUs (AMD EPYC, Intel Xeon).", "rev-vdW-DF2 single point on a slab in our DFT code, with a search for lower electronic states, 4 runs (143 to 179 atoms): 164 to 1,131 s each on 16 vCPUs (AMD EPYC, Intel Xeon).", "a search for a fragment's poses with the learned potential PET-MAD (179 atoms): 3,033 s on 16 vCPUs (AMD EPYC).", "a search for a step's saddles with the learned potential PET-MAD (179 atoms): 2,240 s on 16 vCPUs (Intel Xeon).", "rev-vdW-DF2 search for a saddle and its ends in our DFT code, with the learned potential PET-MAD choosing the steps, 2 runs (179 atoms): 3,145 to 7,354 s each on 16 vCPUs (AMD EPYC, Intel Xeon).", "r²SCAN+rVV10 single point on a slab in our DFT code, with a search for lower electronic states, 2 runs (143 to 179 atoms): 171 to 178 s each on 16 vCPUs (AMD EPYC).", "optB88-vdW single point on a slab in our DFT code, with a search for lower electronic states, 2 runs (143 to 179 atoms): 88 to 134 s each on 16 vCPUs (Intel Xeon).", "RPBE single point on a slab in our DFT code, with a search for lower electronic states, 2 runs (143 to 179 atoms): 57 to 70 s each on 16 vCPUs (AMD EPYC, Intel Xeon).", "rev-vdW-DF2 relaxation of a held top in our DFT code, with the learned potential PET-MAD choosing the steps, 2 runs (179 atoms): 162 to 506 s each on 16 vCPUs (AMD EPYC, Intel Xeon).", "rev-vdW-DF2 force constants of an adsorbate by finite differences in our DFT code, 6 runs (179 atoms): 1,167 to 3,156 s each on 16 vCPUs (AMD EPYC, Intel Xeon)."]}